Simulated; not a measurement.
{"series": "A surface atom takes a neighbour's end group (the surface: Si(100)-(2×1), with one X on each dimer atom; the site: 1; the atom's end groups: X₃; the atom's bonds to the solid: 1; the earlier steps: 2 × X₂; the group that moves: X)", "what_changes": "the halogen X", "about": "These values are gathered from the members' own records, and the series may have further members that aren't given here. A pair of members is compared in the methods that have both. The methods disagree on it if two put it in opposite orders, each by more than any stated margin, and it's otherwise too close to tell if one is within that margin. Signs are counted likewise. A percentage is null where the mean size is within the margin. Agreement between methods doesn't show that they're right.", "quantities": [{"quantity": "the barrier from the lowest earlier minimum on the surface to the saddle, in eV", "methods_and_checks": ["Plane-wave PAW DFT on slabs in the DFT code, with no zero-point terms. A learned potential proposed the structures, r²SCAN+rVV10 converged them, and any other method is a single point on those. Against seven measured activation energies of eliminations from silanes, halodisilanes and germanes in the gas, r²SCAN+rVV10 with zero-point terms was off by 0.18 eV on average (8%), and missed our mark on the changes between like reactions (0.28 eV off, or about 100% of their mean size). On those molecules ωB97M-V (7%) and CCSD(T) (5%) met our marks. Taking SiF₂, SiCl₂, GeCl₂ or GeBr₂ out of a whole dimer on a perfect (100) terrace needed about twice the energy that their measured desorption temperatures imply (2.1 eV or 93% more, for an assumed prefactor of 10¹⁴ per second), which missed our mark, so a real face probably loses them by another route. RPBE has no dispersion term, so can put a state that dispersion binds, as it does a large adsorbed molecule, far too high. The methods' agreement is therefore also counted without it. A value “on a cluster” is a hybrid's on the slab, corrected to the named method on a cluster that is cut from it, and so isn't independent of that hybrid's."], "members": [{"member": "F", "note": "Earlier steps left its group in a pit, and the value includes the relief of any strain there.", "r²SCAN+rVV10": 1.5, "HSE06-D3(BJ)": 1.47, "rev-vdW-DF2": 1.33, "RPBE": 1.17, "ωB97M-V on a cluster": 1.55}, {"member": "Cl", "note": "Its own record lists a doubt. Earlier steps left its group in a pit, and the value includes the relief of any strain there. Its layer is crowded, and the value includes that strain or its relief.", "r²SCAN+rVV10": 0.42, "HSE06-D3(BJ)": 0.5, "rev-vdW-DF2": 0.31, "RPBE": 0.11}], "agreement": {"margin": 0.03, "all methods but RPBE and ωB97M-V on a cluster": {"on_each_member's_sign": {"agree": 2, "disagree": 0}, "on_each_pair's_order": {"agree": 1, "disagree": 0}}, "all methods": {"on_each_member's_sign": {"agree": 2, "disagree": 0}, "on_each_pair's_order": {"agree": 1, "disagree": 0}}, "HSE06-D3(BJ) against r²SCAN+rVV10": {"on_each_member's_sign": {"agree": 2, "disagree": 0}, "on_each_pair's_order": {"agree": 1, "disagree": 0}, "mean_difference": 0.025, "mean_absolute_difference_as_percent_of_the_mean_size": 5.7, "mean_absolute_difference_in_changes_between_members_as_percent_of_their_mean_size": 10.2}, "rev-vdW-DF2 against r²SCAN+rVV10": {"on_each_member's_sign": {"agree": 2, "disagree": 0}, "on_each_pair's_order": {"agree": 1, "disagree": 0}, "mean_difference": -0.14, "mean_absolute_difference_as_percent_of_the_mean_size": 14.6, "mean_absolute_difference_in_changes_between_members_as_percent_of_their_mean_size": 5.6}, "RPBE against r²SCAN+rVV10": {"on_each_member's_sign": {"agree": 2, "disagree": 0}, "on_each_pair's_order": {"agree": 1, "disagree": 0}, "mean_difference": -0.32, "mean_absolute_difference_as_percent_of_the_mean_size": 33.3, "mean_absolute_difference_in_changes_between_members_as_percent_of_their_mean_size": 1.9}}}, {"quantity": "the largest rise on the whole way from the reactants to the products, any desorption included, in eV", "methods_and_checks": ["Plane-wave PAW DFT on slabs in the DFT code, with no zero-point terms. A learned potential proposed the structures, r²SCAN+rVV10 converged them, and any other method is a single point on those. Against seven measured activation energies of eliminations from silanes, halodisilanes and germanes in the gas, r²SCAN+rVV10 with zero-point terms was off by 0.18 eV on average (8%), and missed our mark on the changes between like reactions (0.28 eV off, or about 100% of their mean size). On those molecules ωB97M-V (7%) and CCSD(T) (5%) met our marks. Taking SiF₂, SiCl₂, GeCl₂ or GeBr₂ out of a whole dimer on a perfect (100) terrace needed about twice the energy that their measured desorption temperatures imply (2.1 eV or 93% more, for an assumed prefactor of 10¹⁴ per second), which missed our mark, so a real face probably loses them by another route. RPBE has no dispersion term, so can put a state that dispersion binds, as it does a large adsorbed molecule, far too high. The methods' agreement is therefore also counted without it. A value “on a cluster” is a hybrid's on the slab, corrected to the named method on a cluster that is cut from it, and so isn't independent of that hybrid's."], "members": [{"member": "F", "note": "Earlier steps left its group in a pit, and the value includes the relief of any strain there.", "r²SCAN+rVV10": 1.5, "HSE06-D3(BJ)": 1.47, "rev-vdW-DF2": 1.33, "RPBE": 1.17, "ωB97M-V on a cluster": 1.55}, {"member": "Cl", "note": "Its own record lists a doubt. Earlier steps left its group in a pit, and the value includes the relief of any strain there. Its layer is crowded, and the value includes that strain or its relief.", "r²SCAN+rVV10": 0.42, "HSE06-D3(BJ)": 0.5, "rev-vdW-DF2": 0.31, "RPBE": 0.11}], "agreement": {"margin": 0.03, "all methods but RPBE and ωB97M-V on a cluster": {"on_each_member's_sign": {"agree": 2, "disagree": 0}, "on_each_pair's_order": {"agree": 1, "disagree": 0}}, "all methods": {"on_each_member's_sign": {"agree": 2, "disagree": 0}, "on_each_pair's_order": {"agree": 1, "disagree": 0}}, "HSE06-D3(BJ) against r²SCAN+rVV10": {"on_each_member's_sign": {"agree": 2, "disagree": 0}, "on_each_pair's_order": {"agree": 1, "disagree": 0}, "mean_difference": 0.025, "mean_absolute_difference_as_percent_of_the_mean_size": 5.7, "mean_absolute_difference_in_changes_between_members_as_percent_of_their_mean_size": 10.2}, "rev-vdW-DF2 against r²SCAN+rVV10": {"on_each_member's_sign": {"agree": 2, "disagree": 0}, "on_each_pair's_order": {"agree": 1, "disagree": 0}, "mean_difference": -0.14, "mean_absolute_difference_as_percent_of_the_mean_size": 14.6, "mean_absolute_difference_in_changes_between_members_as_percent_of_their_mean_size": 5.6}, "RPBE against r²SCAN+rVV10": {"on_each_member's_sign": {"agree": 2, "disagree": 0}, "on_each_pair's_order": {"agree": 1, "disagree": 0}, "mean_difference": -0.32, "mean_absolute_difference_as_percent_of_the_mean_size": 33.3, "mean_absolute_difference_in_changes_between_members_as_percent_of_their_mean_size": 1.9}}}, {"quantity": "the reaction energy, in eV", "methods_and_checks": ["Plane-wave PAW DFT on slabs in the DFT code, with no zero-point terms. A learned potential proposed the structures, r²SCAN+rVV10 converged them, and any other method is a single point on those. Against seven measured activation energies of eliminations from silanes, halodisilanes and germanes in the gas, r²SCAN+rVV10 with zero-point terms was off by 0.18 eV on average (8%), and missed our mark on the changes between like reactions (0.28 eV off, or about 100% of their mean size). On those molecules ωB97M-V (7%) and CCSD(T) (5%) met our marks. Taking SiF₂, SiCl₂, GeCl₂ or GeBr₂ out of a whole dimer on a perfect (100) terrace needed about twice the energy that their measured desorption temperatures imply (2.1 eV or 93% more, for an assumed prefactor of 10¹⁴ per second), which missed our mark, so a real face probably loses them by another route. RPBE has no dispersion term, so can put a state that dispersion binds, as it does a large adsorbed molecule, far too high. The methods' agreement is therefore also counted without it. A value “on a cluster” is a hybrid's on the slab, corrected to the named method on a cluster that is cut from it, and so isn't independent of that hybrid's."], "members": [{"member": "F", "note": "Earlier steps left its group in a pit, and the value includes the relief of any strain there.", "r²SCAN+rVV10": 0.92, "HSE06-D3(BJ)": 0.8, "rev-vdW-DF2": 0.6, "RPBE": -0.42, "ωB97M-V on a cluster": 1.03}, {"member": "Cl", "note": "Its own record lists a doubt. Earlier steps left its group in a pit, and the value includes the relief of any strain there. Its layer is crowded, and the value includes that strain or its relief. It's to the lowest product found, which is at another bond or site than the path. The path's own is -0.55 eV in r²SCAN+rVV10.", "r²SCAN+rVV10": -1.0, "HSE06-D3(BJ)": -0.73, "rev-vdW-DF2": -1.05, "RPBE": -3.35, "ωB97M-V on a cluster": -0.65}], "agreement": {"margin": 0.03, "all methods but RPBE and ωB97M-V on a cluster": {"on_each_member's_sign": {"agree": 2, "disagree": 0}, "on_each_pair's_order": {"agree": 1, "disagree": 0}}, "all methods": {"on_each_member's_sign": {"agree": 1, "disagree": 1}, "on_each_pair's_order": {"agree": 1, "disagree": 0}}, "HSE06-D3(BJ) against r²SCAN+rVV10": {"on_each_member's_sign": {"agree": 2, "disagree": 0}, "on_each_pair's_order": {"agree": 1, "disagree": 0}, "mean_difference": 0.075, "mean_absolute_difference_as_percent_of_the_mean_size": 20.3, "mean_absolute_difference_in_changes_between_members_as_percent_of_their_mean_size": 20.3}, "rev-vdW-DF2 against r²SCAN+rVV10": {"on_each_member's_sign": {"agree": 2, "disagree": 0}, "on_each_pair's_order": {"agree": 1, "disagree": 0}, "mean_difference": -0.185, "mean_absolute_difference_as_percent_of_the_mean_size": 19.3, "mean_absolute_difference_in_changes_between_members_as_percent_of_their_mean_size": 14.1}, "RPBE against r²SCAN+rVV10": {"on_each_member's_sign": {"agree": 1, "disagree": 1}, "on_each_pair's_order": {"agree": 1, "disagree": 0}, "mean_difference": -1.85, "mean_absolute_difference_as_percent_of_the_mean_size": 192.2, "mean_absolute_difference_in_changes_between_members_as_percent_of_their_mean_size": 52.6}, "ωB97M-V on a cluster against r²SCAN+rVV10": {"on_each_member's_sign": {"agree": 2, "disagree": 0}, "on_each_pair's_order": {"agree": 1, "disagree": 0}, "mean_difference": 0.23, "mean_absolute_difference_as_percent_of_the_mean_size": 24.0, "mean_absolute_difference_in_changes_between_members_as_percent_of_their_mean_size": 12.5}}}]}